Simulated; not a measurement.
{"formula": "Rb2HgSnTe4", "space_group": "I-42m", "property": "Raman spectrum", "method": {"name": "harmonic modes at Γ, from force constants by displacements in r²SCAN+rVV10, and Born charges and Raman tensors by perturbation theory in r²SCAN, with Placzek's formula for a powder's areas at 532 nm and 300 K, off resonance", "program": "The DFT code, with our own scripts for the modes, their symmetries and their areas", "known_error": "In our tests on 40 insulators, half of 110 measured Raman lines were met within 1.4%, and nine in ten within 7%; the line of largest area was the one that is measured strongest in 8 of 10 crystals (whose spectra we took from memory), and no efficiency was set against a measured one."}, "notes": ["Strongest means of largest area. Widths aren't calculated, and a narrow line may stand taller.", "Only a few kinds of bond are examined in naming a mode's motion, so it may also stretch others.", "The values leave out spin–orbit coupling.", "The remaining notes are on the crystal's structure and ground state.", "Without spin–orbit coupling, a narrow gap in r²SCAN+rVV10 of a compound of Sb, Te, Hg or Tl can be too wide as well as too narrow.", "With spin–orbit coupling a gap in r²SCAN+rVV10 is usually too narrow, so it needn't be nearer the real one than the gap without."], "caution": "Some of these results are doubtful; see the notes after them.", "values": {"lines_allowed_by_symmetry": 13, "strongest_line_cm-1": 130, "strongest_line_percent_of_area": 50, "strongest_line_efficiency_1e-9_per_cm_per_sr": 26000, "total_efficiency_1e-9_per_cm_per_sr": 52000, "lines": [{"frequency_cm-1": 29, "symmetry": "E", "area_percent_of_strongest": null, "kinetic_energy_and_motion": "Hg 49%, Te 29%, Rb 15%"}, {"frequency_cm-1": 59, "symmetry": "E", "area_percent_of_strongest": 31, "kinetic_energy_and_motion": "Te 48%, Rb 29%, Sn 23%"}, {"frequency_cm-1": 62, "symmetry": "B2", "area_percent_of_strongest": "<1", "kinetic_energy_and_motion": "Rb 78%, Hg 16%"}, {"frequency_cm-1": 63, "symmetry": "E", "area_percent_of_strongest": 8, "kinetic_energy_and_motion": "Rb 71%, Hg 17%"}, {"frequency_cm-1": 77, "symmetry": "B2", "area_percent_of_strongest": 3, "kinetic_energy_and_motion": "Te 47%, Hg 32%, Sn 19%"}, {"frequency_cm-1": 78, "symmetry": "B1", "area_percent_of_strongest": "<1", "kinetic_energy_and_motion": "Te 100%"}, {"frequency_cm-1": 94, "symmetry": "E", "area_percent_of_strongest": 36, "kinetic_energy_and_motion": "Te 70%, Rb 17%; stretches Hg–Te"}, {"frequency_cm-1": 100, "symmetry": "E", "area_percent_of_strongest": 5, "kinetic_energy_and_motion": "Rb 50%, Te 49%"}, {"frequency_cm-1": 103, "symmetry": "A1", "area_percent_of_strongest": 2, "kinetic_energy_and_motion": "Te 100%; stretches Hg–Te"}, {"frequency_cm-1": 112, "symmetry": "B2", "area_percent_of_strongest": 2, "kinetic_energy_and_motion": "Te 59%, Hg 30%; stretches Hg–Te"}, {"frequency_cm-1": 130, "symmetry": "A1", "area_percent_of_strongest": 100, "kinetic_energy_and_motion": "Te 100%"}, {"frequency_cm-1": 177, "symmetry": "E", "area_percent_of_strongest": 6, "kinetic_energy_and_motion": "Sn 56%, Te 43%; stretches Sn–Te"}, {"frequency_cm-1": 189, "symmetry": "B2", "area_percent_of_strongest": 5, "kinetic_energy_and_motion": "Sn 58%, Te 39%; stretches Sn–Te"}], "optical_modes_by_where_symmetry_allows_them": {"Raman": "2A1 + B1", "Raman and infrared": "4B2 + 6E", "neither Raman nor infrared": "2A2"}, "mean_electronic_permittivity": 7.48}, "structure": {"cell": {"a": 8.789, "c": 7.418}, "sites": [["Rb", "4c", 0, 0.5, 0], ["Hg", "2a", 0, 0, 0], ["Sn", "2b", 0, 0, 0.5], ["Te", "8i", 0.1726, 0.1726, 0.2615]], "relaxed_in": "r²SCAN+rVV10", "starting_structure": "a measured one from the Crystallography Open Database"}, "ground_state": {"method": "r²SCAN+rVV10", "program": "dft", "energy_above_hull_meV_per_atom": 0, "magnetic_order": "none"}, "notes_on_the_results": {"notes": ["Its lines under 50 cm⁻¹ aren't counted among the strongest, in the shares or in the efficiencies. They lie close to the laser's own line, and their areas go nearly as the inverse square of an unsure frequency. As calculated, and in percent of the strongest line above 50 cm⁻¹, the area is 76 at 29 cm⁻¹.", "In the vibration at 130 cm⁻¹, with the largest move of an atom taken as 0.1 Å, the first-order changes of length include +0.10 Å for Sn–Te (2.78 Å long), +0.04 Å for Hg–Te (2.89 Å long) and −0.04 to 0.00 Å for Rb–Te (3.70 to 3.79 Å long, and changing most at 3.79).", "With a least direct gap of only 1.14 eV in r²SCAN+rVV10, the Raman strengths are rough, and in our test a gap of 1.2 eV gave ZnO the wrong strongest line. They grow fast as a gap narrows, so any error in the gap shows in them, and a laser of 2.33 eV that is near the real gap, or above it, gives other strengths, by resonance.", "Polar modes are given at their transverse frequencies, with only the Raman area that is scattered within about 15 cm⁻¹ of those. Their longitudinal and oblique waves scatter at other frequencies, up to 196 cm⁻¹, and are left out of the lines, the total and the shares.", "A separate calculation of its harmonic spectrum, by frozen waves, found no imaginary mode at its own wavevectors."]}, "run_times": {"this_property": ["r²SCAN+rVV10 finite-difference Γ-point phonons with their ground state (8 atoms, 5×5×5 k-mesh): 59 s on 16 vCPUs (AMD EPYC).", "r²SCAN DFPT permittivity and Born charges with their ground state (8 atoms, 5×5×5 k-mesh, further k-points of its own for the field's response): 29 s on 16 vCPUs (AMD EPYC).", "r²SCAN DFPT Raman tensors and χ⁽²⁾ with their ground state (8 atoms, 4×4×4 k-mesh, 7×7×7 k-mesh for the density and further k-points of its own for the field's response): 4.7 min on 16 vCPUs (AMD EPYC).", "Together these used 98 vCPU-minutes."]}}